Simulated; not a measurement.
{"formula": "Bi3MnS6", "space_group": "P2_1/m", "property": "relaxed structure and formation energy", "method": {"name": "r²SCAN", "program": "dft", "known_error": "On compounds other than oxides and halides in our tests, it missed measured formation enthalpies by 0.06 eV per atom and volumes by 1.6% on average. Its competing phases and elements may have used any of our builds. Put on one zero, their energies agreed within 0.13 meV per atom in nine of ten, but about one magnetic run in fifty ended in another state."}, "notes": ["A learned potential took the relaxation's first steps, and DFT finished it. No distortion of lower symmetry was looked for, except any that an order of spins or orbitals brings, so the crystal may be unstable against one.", "The values with spin–orbit coupling rest on a further run, with no atom moved and the spins started along c. All the others leave it out. In our tests on four compounds of Pb, formation energies lay 0.12 eV per atom below measured enthalpies on average without the coupling, and 0.03 below with it.", "The hull is built from a list of measured and predicted phases of these elements, in the same method. Most of those were relaxed by a learned potential and then loosely by DFT, which in a few left the potential's cell as it was.", "In our tests the cohesive energies of 22 transition metals missed by 0.4 eV per atom on average, and a compound carries its elements' errors in proportion.", "Without spin–orbit coupling, which lowers free atoms of Tl, Pb, Bi and Po, the cohesive energy is too high.", "A label such as Bi1 counts that element's sites, in the structure's order.", "Our list of phases has no other structure of this formula, so none was compared.", "r²SCAN can choose the wrong magnetic order, or give one to a crystal that really has none."], "caution": "Some of these results are doubtful; see the notes after them.", "structure": {"cell": {"a": 9.739, "b": 3.939, "c": 13.117, "beta": 100.57}, "sites": [["Bi", "2e", 0.1162, 0.25, 0.1189], ["Bi", "2e", 0.3745, 0.25, 0.8719], ["Bi", "2e", 0.654, 0.25, 0.4273], ["Mn", "2e", 0.0228, 0.25, 0.617], ["S", "2e", 0.1266, 0.25, 0.472], ["S", "2e", 0.4388, 0.25, 0.0938], ["S", "2e", 0.488, 0.25, 0.6798], ["S", "2e", 0.8242, 0.25, 0.3012], ["S", "2e", 0.8488, 0.25, 0.0406], ["S", "2e", 0.8823, 0.25, 0.7407]], "relaxed_in": "r²SCAN", "before_relaxation": {"source": "a calculated one from the Alexandria database", "space_group": "P2_1/m", "cell": {"a": 9.856, "b": 3.966, "c": 12.978, "beta": 100.16}, "sites": [["Bi", "2e", 0.1182, 0.25, 0.1159], ["Bi", "2e", 0.3795, 0.25, 0.866], ["Bi", "2e", 0.6626, 0.25, 0.4372], ["Mn", "2e", 0.0243, 0.25, 0.6216], ["S", "2e", 0.1223, 0.25, 0.4717], ["S", "2e", 0.4357, 0.25, 0.095], ["S", "2e", 0.4846, 0.25, 0.6701], ["S", "2e", 0.826, 0.25, 0.3012], ["S", "2e", 0.849, 0.25, 0.0422], ["S", "2e", 0.877, 0.25, 0.7389]]}}, "values": {"formation_energy_eV_per_atom": -0.487, "energy_above_hull_meV_per_atom": 62, "cohesive_energy_eV_per_atom": 3.27, "band_gap_eV": 0.63, "gap_is_direct": false, "least_direct_gap_eV": 0.64, "density_g_per_cm3": 5.87, "volume_Å3_per_atom": 24.73, "magnetic_order": "antiferromagnetic", "kind_of_order_is_decided_in_this_method": true, "net_moment_μB_per_formula_unit": 0.0, "formation_energy_with_spin_orbit_eV_per_atom": -0.397, "band_gap_with_spin_orbit_eV": 0.57, "dimensions_of_bonding": 3, "is_polar": false, "nearest_neighbours_Å": {"Mn–S": 2.31, "Bi–S": 2.55}, "neighbours": {"Bi1": "6 S at 2.62 to 3.22 Å [BiS₆ octahedron, uneven bonds, angles 72 to 101°]", "Bi2": "8 S (4 at 2.66 to 2.93 and 4 at 3.29 to 3.34 Å)", "Bi3": "5 S (1 at 2.55, 2 at 2.66 and 2 at 3.03 Å)", "Mn": "6 S (2 at 2.31, 2 at 2.58 and 2 at 2.60 Å) [MnS₆ octahedron, uneven bonds, angles 81 to 99°]", "S1": "3 Mn (1 at 2.31 and 2 at 2.60 Å) and 2 Bi at 3.03 Å", "S2": "4 Bi (2 at 2.66, 1 at 2.86 and 1 at 3.22 Å)", "S3": "3 Bi (2 at 2.66 and 1 at 2.93 Å)", "S4": "3 Bi (1 at 2.55 and 2 at 3.34 Å) and 2 Mn at 2.58 Å", "S5": "5 Bi (1 at 2.62, 2 at 2.94 and 2 at 3.29 Å)", "S6": "1 Mn at 2.31 Å and 2 Bi at 2.69 Å"}, "shortest_distances_of_other_pairs_Å": {"Mn–Mn": 3.61, "Bi–Mn": 3.85, "Bi–Bi": 3.94}, "lowest_mixture_of_other_formulas": [{"formula": "Bi2S3", "space_group": "Pnma", "share_of_atoms": 0.75, "formation_energy_eV_per_atom": -0.427, "structure_is_from": "the Materials Project"}, {"formula": "MnS2", "space_group": "P-3m1", "share_of_atoms": 0.15, "formation_energy_eV_per_atom": -0.782, "structure_is_by_analogy": true}, {"formula": "MnS", "space_group": "F-43m", "share_of_atoms": 0.1, "formation_energy_eV_per_atom": -1.12, "structure_is_from": "the Materials Project"}], "energy_above_that_mixture_meV_per_atom": 62}, "notes_on_the_results": {"notes": ["Through its 6 S, Bi1 shares a face with 1 Bi, edges with 4 Bi, and corners with 6 Bi (Bi–S–Bi 122 to 145°) and 2 Mn. Through its 8 S, Bi2 shares faces with 3 Bi, edges with 4 Bi and 1 Mn, and corners with 6 Bi and 2 Mn. Through its 5 S, Bi3 shares edges with 4 Bi and 3 Mn, and corners with 2 Mn. Through its 6 S, Mn shares edges with 4 Bi and 4 Mn, and corners with 6 Bi.", "The formation energy is relative to rhombohedral Bi, antiferromagnetic δ-Mn (lower in r²SCAN than its usual form) and orthorhombic S₈.", "The MnS in the mixture lies 45 meV per atom below its usual form, which is in space group Fm-3m (COD 9008675).", "The band gap is indirect, from the zone-boundary point k = (0.5, 0, −0.5) to a point near k = (0.41, 0, −0.04). At their nearest, the two edges' k-points lie 0.22 Å⁻¹ apart. The least direct gap lies at a point near k = (0.41, 0, −0.12). Here k is in the reciprocal axes of the conventional cell.", "Spin–orbit coupling changes the gap by at most a third, and on average narrows the direct gaps by under a third of the least one, so the bands are taken not to be inverted by it.", "Without a U, the gap in r²SCAN of a compound with moments on an open d shell can be several times too narrow."]}, "run_times": {"relaxation_and_ground_state": ["The learned potential PET-OMat, first guess at the structure, which DFT may not use (20 atoms): 9 s on 4 vCPUs (Intel Xeon).", "r²SCAN single point (20 atoms, 24 k-points, spin-polarised): 21 s on 4 vCPUs (AMD EPYC).", "r²SCAN single point, 17 runs (spin-polarised): from 9 s (20 atoms, 42 k-points, light settings) to 25 s (20 atoms, 84 k-points) on 16 vCPUs (AMD EPYC), summing to 4.4 min.", "r²SCAN relaxation, 2 runs (20 atoms, 42 k-points, spin-polarised, 8 steps): 29 to 38 s each on 16 vCPUs (AMD EPYC).", "r²SCAN single point with band energies, 4 runs (20 atoms, spin-polarised): from 16 s (30 k-points, bands at 12 k-points) to 66 s (84 k-points, bands at 102 k-points) on 16 vCPUs (AMD EPYC), summing to 2.5 min.", "r²SCAN+SOC single point with band energies, 2 runs (20 atoms, 30 k-points): 44 s (bands at 12 k-points) and 63 s (with a search for the band edges over many further k-points) on 16 vCPUs (AMD EPYC).", "Together these used 2.6 vCPU-hours."]}}